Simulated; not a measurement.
{"formula": "Nb3As2", "space_group": "P4/m", "property": "relaxed structure and formation energy", "method": {"name": "r²SCAN", "program": "dft", "known_error": "On compounds other than oxides and halides in our tests, it missed measured formation enthalpies by 0.06 eV per atom and volumes by 1.6% on average. Its competing phases and elements may have used any of our builds. Put on one zero, their energies agreed within 0.13 meV per atom in nine of ten, but about one magnetic run in fifty ended in another state."}, "notes": ["A learned potential took the relaxation's first steps, and DFT finished it. No distortion of lower symmetry was looked for, except any that an order of spins or orbitals brings, so the crystal may be unstable against one.", "The hull is built from a list of measured and predicted phases of these elements, in the same method. Most of those were relaxed by a learned potential and then loosely by DFT, which in a few left the potential's cell as it was.", "In our tests the cohesive energies of 22 transition metals missed by 0.4 eV per atom on average, and a compound carries its elements' errors in proportion.", "The states at the Fermi level are averaged over about 0.1 eV.", "A label such as Nb1 counts that element's sites, in the structure's order.", "The formation energy is relative to bcc Nb and black As (not its usual form).", "Our list of phases has no other structure of this formula, so none was compared."], "values": {"formation_energy_eV_per_atom": -0.674, "energy_above_hull_meV_per_atom": 27, "cohesive_energy_eV_per_atom": 5.68, "band_gap_eV": 0.0, "states_at_fermi_level_per_eV_per_atom": 0.55, "unenhanced_sommerfeld_coefficient_mJ_per_K2_per_mol_of_atoms": 1.29, "density_g_per_cm3": 8.25, "volume_Å3_per_atom": 17.25, "magnetic_order": "none", "dimensions_of_bonding": 3, "is_polar": false, "nearest_neighbours_Å": {"Nb–As": 2.55, "Nb–Nb": 2.87}, "neighbours": {"Nb1": "4 As at 2.68 Å and 10 Nb (8 at 2.98 and 2 at 3.48 Å)", "Nb2": "10 Nb (8 at 2.87 and 2 at 3.48 Å) and 4 As at 2.88 Å", "Nb3": "6 As (2 at 2.59 and 4 at 2.75 Å) and 8 Nb (4 at 3.45, 2 at 3.48 and 2 at 3.54 Å) [NbAs₆ octahedron, angles 79 to 101°]", "Nb4": "5 As (1 at 2.55 and 4 at 2.69 Å) and 9 Nb at 2.87 to 3.54 Å", "Nb5": "5 As (2 at 2.60, 2 at 2.65 and 1 at 2.75 Å) and 10 Nb at 2.98 to 3.48 Å", "As1": "7 Nb at 2.55 to 2.68 Å", "As2": "8 Nb (4 at 2.69, 3 at 2.75 and 1 at 2.88 Å)"}, "lowest_mixture_of_other_formulas": [{"formula": "Nb2As", "space_group": "Pnnm", "share_of_atoms": 0.6, "formation_energy_eV_per_atom": -0.64, "structure_is_by_analogy": true}, {"formula": "NbAs", "space_group": "I4_1md", "share_of_atoms": 0.4, "formation_energy_eV_per_atom": -0.792, "structure_is_from": "the Materials Project"}], "energy_above_that_mixture_meV_per_atom": 27}, "structure": {"cell": {"a": 9.953, "c": 3.483}, "sites": [["Nb", "1a", 0, 0, 0], ["Nb", "1d", 0.5, 0.5, 0.5], ["Nb", "2e", 0, 0.5, 0], ["Nb", "4j", 0.3237, 0.3531, 0], ["Nb", "4k", 0.1042, 0.7806, 0.5], ["As", "4j", 0.0872, 0.2544, 0], ["As", "4k", 0.2118, 0.5266, 0.5]], "relaxed_in": "r²SCAN", "before_relaxation": {"source": "a guess, made by putting other elements into another crystal's structure, and relaxing or resizing it with learned potentials", "space_group": "P4/m", "cell": {"a": 9.985, "c": 3.457}, "sites": [["Nb", "1a", 0, 0, 0], ["Nb", "1d", 0.5, 0.5, 0.5], ["Nb", "2e", 0, 0.5, 0], ["Nb", "4j", 0.3205, 0.3572, 0], ["Nb", "4k", 0.1049, 0.7773, 0.5], ["As", "4j", 0.0877, 0.2542, 0], ["As", "4k", 0.2113, 0.5291, 0.5]]}}, "notes_on_the_results": {"notes": ["Through its 4 to 6 As, each Nb shares faces with 0 to 2 Nb, edges with 8 to 10 Nb, and corners with 8 to 18 Nb (Nb–As–Nb 118 to 150°).", "The relaxed crystal is itself among the listed phases, one built by analogy with a form of V₃As₂.", "No lower state came from starting with parallel or opposed spins."]}, "run_times": {"relaxation_and_ground_state": ["The learned potential PET-MAD, first guess at the structure, which DFT may not use (20 atoms): 14 s on 4 vCPUs (Intel Xeon).", "r²SCAN single point, 4 runs (20 atoms): from 9 s (90 k-points, light settings) to 31 s (32 k-points, spin-polarised) on 4 vCPUs (AMD EPYC), summing to 60 s.", "r²SCAN single point, 8 runs: from 6 s (20 atoms, 252 k-points) to 39 s (40 atoms, 48 k-points, spin-polarised, light settings) on 16 vCPUs, summing to 2.2 min.", "r²SCAN relaxation (20 atoms, 108 k-points, 5 steps): 16 s on 16 vCPUs (Intel Xeon).", "r²SCAN single point with band energies (20 atoms, 126 k-points, bands at 111 k-points): 16 s on 16 vCPUs (AMD EPYC).", "Together these used 49 vCPU-minutes."]}}